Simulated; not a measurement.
{"formula": "Ca5Bi3F", "space_group": "I4/mcm", "property": "point defect", "of": {"defect": "C on Bi's site", "site": ["Bi", "8h", 0.3429, 0.8429, 0]}, "method": {"name": "HSE06 supercell at one k-point, with the atoms held where r²SCAN+rVV10 left them after a search in PBEsol, and corrected for its size", "program": "VASP 6.6.1, with our DFT code for the band gap and the permittivities, and pydefect 0.10.1 for the correction"}, "notes": ["Charges from +1 to −1 were calculated, in a supercell of 72 atoms whose images lie 12.2 Å apart. There, at one mean-value k-point, away from Γ, VASP relaxed ten defect structures with PBEsol, and then, with r²SCAN+rVV10, the best at each charge that the defect held. A relaxation stops, often at its first step in the second functional, once it is predicted to gain under 4 meV more in the first or 8 meV in the second, and that gain is counted. One that runs out of steps may have up to 50 meV left. The size correction (after Kumagai and Oba) uses a static permittivity of 18 to 25 by axis, from our DFT code's perturbation theory with r²SCAN. That functional gives this crystal a direct gap of only 0.48 eV, so the permittivity is a rough one, from a coarse k-mesh that avoids the points of high symmetry. Of two sites it is on the one that is lowest at a charge of −1, by 1.48 eV in PBEsol. Its other charges were started only there, and on another site its levels may differ.", "Only the nearest neighbours are listed, so longer bonds may be left out.", "A shallow level's depth isn't the hybrid's own, since the model takes its mass and permittivity from the study in r²SCAN.", "The remaining notes are on the crystal's structure and ground state.", "Without spin–orbit coupling, the gap in r²SCAN+rVV10 of a compound of Pb, Bi or Po can be far wider than the real one, as it is in PbTe and Bi₂Te₃.", "With spin–orbit coupling a gap in r²SCAN+rVV10 is usually too narrow, so it needn't be nearer the real one than the gap without."], "caution": "Some of these results are doubtful; see the notes after them.", "values": {"host_band_gap_eV": 0.42, "stable_charges": [0, -1], "transition_levels": [{"charges": "0/-1", "above_valence_band_eV": 0.0, "below_conduction_band_eV": 0.42, "kind": "shallow acceptor"}]}, "structure": {"cell": {"a": 8.601, "c": 13.937}, "sites": [["Ca", "4c", 0, 0, 0], ["Ca", "16l", 0.1466, 0.6466, 0.1421], ["Bi", "4a", 0, 0, 0.25], ["Bi", "8h", 0.3429, 0.8429, 0], ["F", "4b", 0, 0.5, 0.25]], "relaxed_in": "r²SCAN+rVV10", "starting_structure": "a guess, made by putting other elements into another crystal's structure, and relaxing or resizing it with learned potentials"}, "ground_state": {"method": "r²SCAN+rVV10", "program": "our DFT code", "energy_above_hull_meV_per_atom": 0, "magnetic_order": "none"}, "notes_on_the_results": {"notes": ["VASP then ran HSE06 on two of the defect's structures and on the perfect cell, with the atoms held. Those are the states that were stable in r²SCAN or might become so, and the hybrid hasn't tested any other charge. The valence-band top is the perfect cell's highest level, moved by r²SCAN's step from its k-point to the true top, and the gap of 0.4 eV is HSE06's by our DFT code. Spin–orbit coupling is left out, and may narrow that gap by up to about 1 eV.", "As the Fermi level rises through the gap, the defect's charge goes from 0 to −1. (0/−1) is shallow: no deeper state of its hole was found, and a hydrogen-like model with a calculated band mass of 0.29 free-electron masses binds it by under 0.01 eV. No positive state was found to be stable in the gap.", "Counting from the valence-band top, the study from r²SCAN+rVV10's energies, in the same gap, has (0/−1) shallow, under 0.01 eV from the valence-band top by a hydrogen-like model.", "At a charge of −1, it has 6 Ca at 2.52 to 3.04 Å, where Bi had 8 Ca at 3.10 to 3.28 Å (of which 2 Ca are now 3.65 to 4.02 Å away), and lies 0.5 Å off the site, and 2 Ca atoms have moved 0.8 to 1.0 Å towards the defect's site.", "In HSE06 some of the charge is in a band at a charge of 0, so that state is left out.", "These further numbers aren't settled. A state at a charge of 0 isn't counted, since some of the charge is in a band. If it is counted, then by HSE06's own states, at 0 and −1, (0/−1) lies 0.18 eV inside the valence band. The energy of so spread a hole depends on the cell. At its one k-point, the perfect crystal's highest filled level lies 0.35 eV below the valence-band top, and the hole gains up to 0.06 eV by exchange with itself."], "on_the_method": {"known_error": "Only two deep acceptors' levels were checked, which were 0.06 and 0.13 eV deeper than measured."}}, "run_times": {"this_property": ["Our DFT code, r²SCAN single point, 2 runs (18 atoms): 12 s (16 k-points) and 19 s (75 k-points) on 4 vCPUs (AMD EPYC).", "Our DFT code, r²SCAN single point with band energies (18 atoms, 75 k-points, bands at 49 k-points): 19 s on 16 vCPUs (AMD EPYC).", "Our DFT code, r²SCAN single point with band energies (18 atoms, 75 k-points, bands at 3 k-points): 18 s on 4 vCPUs (AMD EPYC).", "Our DFT code, HSE06 single point with band energies (18 atoms, 32 k-points, bands at 1 k-point): 2.6 min on 16 vCPUs (AMD EPYC).", "Our DFT code, r²SCAN single point with band energies (18 atoms, 75 k-points, bands at 4 k-points): 16 s on 4 vCPUs (AMD EPYC).", "Our DFT code, r²SCAN DFPT permittivity and Born charges with their ground state (18 atoms, 16 k-points): 2.9 min on 16 vCPUs (AMD EPYC).", "Our DFT code, r²SCAN DFPT Γ-point phonons with their ground state (18 atoms, 16 k-points): 18 min on 16 vCPUs (AMD EPYC).", "pydefect, finite-size charge corrections, 12 runs: 2 s each on 4 vCPUs, summing to 24 s.", "Its runs, timed or not, include those on the perfect crystal, and the semilocal search for the defect's structures."]}}